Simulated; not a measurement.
{"formula": "Am2BrF4", "space_group": "R-3m", "property": "magnetic ground state among collinear orders", "method": {"name": "r²SCAN", "program": "dft", "known_error": "On compounds of Ce, Yb and the actinides in our tests, it told rightly whether a magnet has a net moment or is an antiferromagnet in 29 of 41, and gave moments to 30 of 43 that have no magnetic order."}, "notes": ["The moments are spins alone, and a site's is that within a sphere whose radius is about 0.4 of its atom's shortest bond.", "The values with spin–orbit coupling rest on a further run, with no atom moved and the spins started along c. All the others leave it out.", "The polarisation is averaged over about 0.1 eV.", "Nearly all the compounds of Am from which the hull is built are copies of like elements' compounds, so a missing competing phase is likelier than usual.", "A partly filled 5f shell has several states in r²SCAN, and a calculation can end in one that is up to 0.1 eV per atom above the lowest, with another gap and another ranking of the magnetic orders. In our tests, r²SCAN's volumes for metals with moments on americium ran from 4 to 15% too large. In our tests against measurement, r²SCAN bound trivalent americium too weakly, by about 0.8 eV for each Am atom, and tetravalent by 0.4. So it can make americium divalent where it really isn't.", "The moments on americium are the spins alone, without the orbital moment. In trivalent americium, the usual kind, the orbital moment cancels the spin, so americium may really have no moment.", "Without a U, r²SCAN can turn an insulating oxide or halide with moments into a metal.", "r²SCAN can give a metal moments that are too large, or that the real one lacks, and can choose the wrong order."], "caution": "Some of these results are doubtful; see the notes after them.", "structure": {"cell": {"a": 4.16, "c": 24.226}, "sites": [["Am", "6c", 0, 0, 0.2371], ["Br", "3a", 0, 0, 0], ["F", "6c", 0, 0, 0.1379], ["F", "6c", 0, 0, 0.4253]], "relaxed_in": "r²SCAN", "starting_structure": "a guess, made by putting other elements into another crystal's structure, with its cell estimated from like compounds, by learned potentials and a fit to DFT's volumes"}, "values": {"magnetic_order": "ferromagnetic", "kind_of_order_is_decided_in_this_method": false, "net_moment_μB_per_formula_unit": 13.0, "magnetisation_T": 1.25, "site_moments_μB": {"Am": 5.89}, "spin_polarisation_at_fermi_level_percent": 100, "whole_band_gap_of_the_insulating_spin_eV": 6.0, "with_spin_orbit": {"sizes_of_spin_moments_μB": {"Am": 5.72}, "net_spin_moment_μB_per_formula_unit": 12.7}, "without_it_on_the_same_k_points": {"sizes_of_spin_moments_μB": {"Am": 5.89}, "net_spin_moment_μB_per_formula_unit": 13.0}, "list_of_orders": [{"order": "parallel spins", "energy_meV_per_magnetic_atom": 0}, {"order": "spins opposed in none of the Am–Am pairs at 4.16 Å, all at 5.25 Å and all at 6.70 Å", "energy_meV_per_magnetic_atom": 1.2}, {"order": "spins opposed in 1/3 of the Am–Am pairs at 4.16 Å, none at 5.25 Å and none at 6.70 Å", "energy_meV_per_magnetic_atom": 6.3}, {"order": "spins opposed in 1/3 of the Am–Am pairs at 4.16 Å, all at 5.25 Å and all at 6.70 Å", "energy_meV_per_magnetic_atom": 7.4}]}, "ground_state": {"method": "r²SCAN", "program": "dft", "energy_above_hull_meV_per_atom": 0}, "notes_on_the_results": {"notes": ["By their coarse meshes of k-points, the list's energies can be several meV off.", "The magnetic order is undecided, since the lowest states are too close to rank with confidence. One of them has opposed spins and no net moment, and the values are for another. The pairs that Br bridges at over 140° are Am–Br–Am at 6.70 Å (180°).", "This is the lowest state found from 12 collinear starts. The list's distances and energies, per Am, are from rougher runs with fewer k-points, on the structure relaxed from parallel spins. With the full k-points, and relaxed only where that promised a gain, the best other state lies 1.1 meV per Am higher. The list leaves out further states, from +10.7 up.", "It is a half-metal, with its gap in the minority spin. DFT can miss strong correlation in the 5f bands of americium, so the real states at the Fermi level may be quite different."]}}